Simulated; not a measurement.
{"material": "amorphous Ge₀.₇Si₀.₃O₂ on 4H-SiC", "family": "amorphous insulators on GaN and silicon carbide", "design": {"channel": "4H-SiC", "host": "Ge", "guest": "Si", "share": 0.3, "nitrogen": 0}, "what": "one cell of amorphous Ge₀.₇Si₀.₃O₂", "formula": "Ge26O74Si11", "method": "Quenched from the melt with the learned potential PET-MAD, which also gave the vibrations, and relaxed with its cell in r²SCAN (our DFT code). The gap with vibrations is from one snapshot, so its difference from the gap at rest is noisy. A gap is at Γ. It passes over one filled level for every 20 anions, and up to as many empty ones that are spread over fewer than ten atoms. The optical permittivity is from r²SCAN in VASP.", "check_against_measurements": {"summary": "Barriers for holes were compared with 18 photoemission values from three groups, mostly of simple oxides on GaN. A change of insulator within one group's values was 0.63 eV off, against 1.03 eV for predicting no change, but among the metal oxides alone it was hardly better than predicting no change. Barriers for electrons failed the same check (1.6 eV off, no better than no change), and oxynitrides, the interface's own dipole and the other properties are unchecked.", "properties": {"barrier for holes": {"bar": "missed, with an error in a change of 0.63 eV, where 0.5 was allowed and predicting no change gives 1.03", "least_change_taken_as_resolved": "0.65 eV"}}, "failed": {"barrier for electrons": "an error in a change of 1.63 eV, against a bar of 0.50 and 1.60 for predicting no change"}}, "known_limit": "Against 12 measured cases on GaN and SiC, ten of this method's conduction edges were within about 0.8 eV, as often high as low. MgO's was about 3 eV too low, and that of an oxide of Al and Ti 1.5 eV too high. So a change in the barrier for electrons between insulators was no better than predicting none.", "caveats": ["By our own rule, a cell is partly crystallised if its cations' strongest Bragg peak is over half a perfect crystal's. Glassy ones have 0.15 to 0.4 of it, and some lie between.", "The hybrid's gaps of these glasses can miss those of real films by about 2 eV either way. Silica's is 9.9 eV against a measured 8.9 (Afanas'ev and Stesmans, 2000), and MgO's barriers on GaN are 2.3 eV for holes and 0.1 for electrons, against a measured 1.2 and 2.8 (Supardan and colleagues, 2019)."], "quench_ps": 13.8, "partly_crystallised": false, "density_g_cm3": 3.167, "optical_permittivity_zz": 2.358, "gap_ev": {"r2scan": 3.927, "hse06": 5.146, "dielectric_dependent_pbe0": 7.78, "dielectric_dependent_pbe0_with_vibrations": 7.212}, "cations": {"Ge": {"anions_around": 4.077, "median_bond_angstrom": 1.748}, "Si": {"anions_around": 4.0, "median_bond_angstrom": 1.625}}, "largest_force_left_ev_angstrom": 0.045, "structure_from_learned_potential": {"lattice_angstrom": [[12.194, 0.0, 0.0], [0.0, 12.194, 0.0], [0.0, 0.0, 12.194]], "sites_fractional": [["Si", 0.8068, 0.7915, 0.5916], ["O", 0.509, 0.0767, 0.3544], ["O", 0.4841, 0.6243, 0.8778], ["Ge", 0.004, 0.611, 0.0929], ["Ge", 0.1635, 0.2834, 0.6028], ["Si", 0.2285, 0.5358, 0.7538], ["O", 0.2775, 0.5242, 0.2387], ["Ge", 0.9855, 0.8556, 0.1772], ["Ge", 0.207, 0.7795, 0.7302], ["O", 0.1178, 0.9977, 0.3872], ["Ge", 0.9342, 0.5021, 0.3463], ["O", 0.4264, 0.0898, 0.1628], ["O", 0.168, 0.7649, 0.5907], ["Ge", 0.4871, 0.2757, 0.9046], ["Ge", 0.7144, 0.1993, 0.5608], ["Ge", 0.6174, 0.661, 0.622], ["O", 0.1229, 0.8947, 0.1978], ["O", 0.3266, 0.8585, 0.7282], ["Ge", 0.4543, 0.7631, 0.1913], ["O", 0.5374, 0.4094, 0.8613], ["O", 0.7237, 0.5272, 0.8822], ["O", 0.93, 0.7934, 0.6385], ["O", 0.8861, 0.618, 0.4139], ["Ge", 0.2197, 0.3081, 0.8544], ["O", 0.3119, 0.736, 0.1829], ["O", 0.383, 0.3301, 0.1275], ["Ge", 0.999, 0.8999, 0.7011], ["O", 0.9565, 0.5377, 0.2076], ["O", 0.9673, 0.751, 0.0792], ["O", 0.6205, 0.2817, 0.3102], ["O", 0.3553, 0.5771, 0.0449], ["O", 0.6685, 0.333, 0.5238], ["O", 0.7221, 0.8853, 0.6309], ["O", 0.6235, 0.4984, 0.3654], ["Si", 0.4791, 0.6134, 0.0101], ["Si", 0.4365, 0.0049, 0.2669], ["O", 0.2359, 0.3803, 0.5246], ["O", 0.1443, 0.1769, 0.5135], ["O", 0.2301, 0.6592, 0.8037], ["O", 0.1949, 0.7993, 0.3765], ["Ge", 0.694, 0.3786, 0.3896], ["O", 0.5806, 0.6897, 0.4872], ["O", 0.5709, 0.535, 0.6693], ["O", 0.5907, 0.2881, 0.0141], ["Si", 0.2423, 0.7364, 0.4821], ["Ge", 0.1544, 0.0365, 0.5194], ["O", 0.9079, 0.9756, 0.1621], ["O", 0.5607, 0.7643, 0.7034], ["O", 0.7067, 0.1284, 0.4309], ["O", 0.0571, 0.994, 0.6126], ["Ge", 0.8995, 0.0894, 0.8351], ["O", 0.3471, 0.286, 0.9192], ["O", 0.147, 0.6191, 0.0921], ["Ge", 0.6663, 0.1536, 0.0677], ["O", 0.5069, 0.7328, 0.0616], ["O", 0.8935, 0.3967, 0.7986], ["Si", 0.6003, 0.8918, 0.6828], ["O", 0.2413, 0.607, 0.4553], ["O", 0.2292, 0.2458, 0.7257], ["O", 0.9344, 0.7908, 0.2925], ["O", 0.5217, 0.187, 0.8027], ["O", 0.1488, 0.5421, 0.6477], ["O", 0.2909, 0.004, 0.5488], ["Ge", 0.9223, 0.0958, 0.0852], ["O", 0.6052, 0.9577, 0.7964], ["O", 0.3642, 0.7838, 0.509], ["O", 0.0156, 0.1939, 0.1296], ["O", 0.8474, 0.2363, 0.6035], ["O", 0.5655, 0.5218, 0.0568], ["Ge", 0.6377, 0.0968, 0.8099], ["Ge", 0.6505, 0.4385, 0.978], ["Ge", 0.3379, 0.1986, 0.174], ["Si", 0.6228, 0.148, 0.3277], ["O", 0.8353, 0.3968, 0.356], ["O", 0.8913, 0.966, 0.7658], ["Ge", 0.8531, 0.4672, 0.9164], ["Si", 0.8399, 0.7317, 0.3612], ["O", 0.0561, 0.4685, 0.4155], ["Ge", 0.9299, 0.2948, 0.704], ["O", 0.771, 0.1517, 0.8397], ["Ge", 0.3743, 0.8983, 0.5973], ["O", 0.9874, 0.184, 0.7743], ["O", 0.1511, 0.3626, 0.1321], ["O", 0.7597, 0.6708, 0.6267], ["Ge", 0.484, 0.5222, 0.7798], ["O", 0.6496, 0.1055, 0.2027], ["O", 0.0395, 0.3505, 0.631], ["Ge", 0.2726, 0.3867, 0.2082], ["O", 0.8104, 0.8108, 0.4612], ["O", 0.0975, 0.8475, 0.7913], ["O", 0.6529, 0.1178, 0.6572], ["O", 0.6109, 0.0757, 0.966], ["O", 0.497, 0.8926, 0.2303], ["O", 0.2239, 0.1546, 0.1001], ["O", 0.8063, 0.1769, 0.0713], ["Si", 0.2693, 0.6163, 0.1395], ["O", 0.4971, 0.6615, 0.2804], ["O", 0.1204, 0.2585, 0.9436], ["O", 0.2829, 0.2674, 0.2944], ["Ge", 0.1612, 0.5015, 0.509], ["Si", 0.1894, 0.915, 0.3118], ["Ge", 0.6132, 0.639, 0.3581], ["O", 0.9627, 0.0496, 0.9566], ["O", 0.7825, 0.3922, 0.0224], ["O", 0.508, 0.9432, 0.5999], ["O", 0.3549, 0.4966, 0.7259], ["O", 0.3114, 0.9702, 0.2992], ["O", 0.7266, 0.7024, 0.2952], ["O", 0.1854, 0.4471, 0.843], ["O", 0.9607, 0.5449, 0.9717], ["Si", 0.1263, 0.2427, 0.0764]]}, "structure_after_r2scan": {"lattice_angstrom": [[12.119, -0.263, -0.223], [-0.263, 12.216, 0.296], [-0.223, 0.296, 11.991]], "sites_fractional": [["Si", 0.8145, 0.794, 0.591], ["O", 0.5122, 0.0661, 0.3532], ["O", 0.485, 0.6196, 0.8749], ["Ge", 0.9984, 0.6161, 0.0859], ["Ge", 0.1633, 0.2837, 0.6069], ["Si", 0.2276, 0.5331, 0.7591], ["O", 0.2743, 0.5332, 0.2404], ["Ge", 0.9782, 0.8534, 0.1743], ["Ge", 0.215, 0.7775, 0.7329], ["O", 0.1253, 0.0047, 0.3838], ["Ge", 0.9246, 0.502, 0.3432], ["O", 0.435, 0.112, 0.1585], ["O", 0.1713, 0.7692, 0.5906], ["Ge", 0.486, 0.2592, 0.9042], ["Ge", 0.7113, 0.2016, 0.5604], ["Ge", 0.6253, 0.656, 0.6233], ["O", 0.1137, 0.9079, 0.1909], ["O", 0.3393, 0.8555, 0.7283], ["Ge", 0.4535, 0.771, 0.177], ["O", 0.525, 0.4024, 0.8667], ["O", 0.7144, 0.5261, 0.8748], ["O", 0.9404, 0.8031, 0.6362], ["O", 0.8702, 0.6073, 0.4149], ["Ge", 0.2191, 0.2971, 0.8693], ["O", 0.3096, 0.7444, 0.1646], ["O", 0.3666, 0.3503, 0.1153], ["Ge", 0.0123, 0.9055, 0.7056], ["O", 0.9466, 0.5422, 0.2027], ["O", 0.9635, 0.7553, 0.0718], ["O", 0.6111, 0.2756, 0.3004], ["O", 0.3534, 0.5798, 0.0439], ["O", 0.661, 0.3322, 0.5171], ["O", 0.7324, 0.8861, 0.627], ["O", 0.6123, 0.495, 0.342], ["Si", 0.4801, 0.6111, 0.0099], ["Si", 0.4373, 0.0096, 0.254], ["O", 0.2336, 0.3902, 0.5317], ["O", 0.1587, 0.1846, 0.5102], ["O", 0.234, 0.6543, 0.8096], ["O", 0.1906, 0.8049, 0.3705], ["Ge", 0.6824, 0.3775, 0.3782], ["O", 0.5889, 0.6766, 0.4833], ["O", 0.5713, 0.5294, 0.6715], ["O", 0.5859, 0.2772, 0.0209], ["Si", 0.2404, 0.7421, 0.4806], ["Ge", 0.1669, 0.044, 0.5168], ["O", 0.8901, 0.9639, 0.1687], ["O", 0.5694, 0.758, 0.698], ["O", 0.7113, 0.1322, 0.4327], ["O", 0.0732, 0.005, 0.618], ["Ge", 0.9041, 0.0848, 0.8416], ["O", 0.3465, 0.2498, 0.9267], ["O", 0.1421, 0.6199, 0.0819], ["Ge", 0.6642, 0.1489, 0.0676], ["O", 0.5144, 0.7309, 0.0564], ["O", 0.8876, 0.4019, 0.7936], ["Si", 0.6112, 0.8875, 0.6795], ["O", 0.2345, 0.6134, 0.4586], ["O", 0.2226, 0.2423, 0.7372], ["O", 0.9406, 0.7762, 0.2928], ["O", 0.5276, 0.1869, 0.7968], ["O", 0.1398, 0.5423, 0.6542], ["O", 0.3036, 0.0103, 0.5454], ["Ge", 0.9148, 0.089, 0.0945], ["O", 0.6144, 0.9474, 0.7963], ["O", 0.3657, 0.7898, 0.5052], ["O", 0.0108, 0.1818, 0.1502], ["O", 0.8451, 0.24, 0.6063], ["O", 0.5657, 0.5181, 0.0591], ["Ge", 0.6363, 0.0895, 0.8095], ["Ge", 0.6433, 0.437, 0.9785], ["Ge", 0.3481, 0.2167, 0.1807], ["Si", 0.6245, 0.1434, 0.3265], ["O", 0.8243, 0.3935, 0.3465], ["O", 0.9071, 0.9655, 0.7705], ["Ge", 0.8449, 0.4689, 0.9092], ["Si", 0.8368, 0.7262, 0.3597], ["O", 0.0479, 0.4724, 0.4161], ["Ge", 0.9287, 0.2989, 0.7088], ["O", 0.7743, 0.1397, 0.839], ["Ge", 0.3822, 0.9004, 0.5939], ["O", 0.9886, 0.1921, 0.7882], ["O", 0.1417, 0.357, 0.1604], ["O", 0.7684, 0.6724, 0.6356], ["Ge", 0.4808, 0.5192, 0.7787], ["O", 0.6591, 0.0994, 0.2068], ["O", 0.0397, 0.3481, 0.6294], ["Ge", 0.2739, 0.3955, 0.217], ["O", 0.8128, 0.806, 0.4568], ["O", 0.1117, 0.8452, 0.7953], ["O", 0.6478, 0.1151, 0.6558], ["O", 0.6056, 0.0694, 0.9659], ["O", 0.4923, 0.9051, 0.2039], ["O", 0.2214, 0.1571, 0.1371], ["O", 0.8059, 0.1742, 0.0649], ["Si", 0.2664, 0.6214, 0.132], ["O", 0.4883, 0.6744, 0.2811], ["O", 0.1212, 0.2557, 0.9663], ["O", 0.3169, 0.2827, 0.3076], ["Ge", 0.1533, 0.5051, 0.5148], ["Si", 0.1874, 0.9238, 0.3054], ["Ge", 0.609, 0.6359, 0.3498], ["O", 0.9629, 0.0445, 0.9704], ["O", 0.7769, 0.3904, 0.0203], ["O", 0.5193, 0.9413, 0.593], ["O", 0.3501, 0.5012, 0.719], ["O", 0.3123, 0.974, 0.2865], ["O", 0.7223, 0.7053, 0.2862], ["O", 0.1969, 0.4383, 0.8538], ["O", 0.9517, 0.5538, 0.9627], ["Si", 0.1225, 0.2388, 0.1025]]}, "run_times": ["r²SCAN and HSE06 on the channel's crystal in our DFT code (8 atoms): 8 s on 16 vCPUs (Intel Xeon).", "melt, quench and vibrations of the glass with PET-MAD, 6 runs (111 atoms): 1,515 to 1,641 s each on 4 vCPUs (AMD EPYC).", "r²SCAN relaxation of the glass in our DFT code, 6 runs (111 atoms): 100 to 684 s each on 16 vCPUs (AMD EPYC).", "levels of the glass in our DFT code, once with HSE06 and twice with dielectric-dependent PBE0, 6 runs (111 atoms): 326 to 715 s each on 16 vCPUs (AMD EPYC, Intel Xeon).", "melt and quench of the insulator on the channel with PET-MAD, 10 runs (288 atoms): 1,111 to 2,542 s each on 16 vCPUs (AMD EPYC).", "r²SCAN relaxation of the stack in our DFT code, 10 runs (384 atoms): 179 to 761 s each on 16 vCPUs (AMD EPYC, Intel Xeon)."]}